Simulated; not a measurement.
{"formula": "U3Si", "space_group": "I4/mcm", "property": "relaxed structure and ground state", "method": {"name": "PBEsol", "program": "VASP 6.6.1", "in_general": "The crystal is relaxed with density functional theory in VASP, a plane-wave PAW code, using PBEsol, a GGA functional, with spin. DFT starts from a learned potential's guess (PET-MAD or PET-OMat) where that lies near the starting structure, and from the starting structure too where the guess goes far. A few collinear magnetic orders are tried wherever a moment survives, and the relaxation keeps the starting symmetry unless such an order lowers it. All this is at 0 K, for perfectly ordered crystals, without zero-point energy, spin–orbit coupling, a Hubbard U or long-range dispersion forces. VASP gives the energies, forces and stresses, and our own optimiser moves the atoms and the cell, with the stress corrected for the finite cutoff.", "caveats": ["Spin–orbit coupling, which is left out, splits the 5f bands of uranium, and DFT can miss strong correlation in them, so the real states at the Fermi level may be quite different."]}, "notes": ["Uranium has no stable isotope, so this crystal is radioactive."], "structure": {"cell": {"a": 5.908, "c": 8.428}, "sites": [["U", "4b", 0, 0.5, 0.25], ["U", "8h", 0.2197, 0.7197, 0], ["Si", "4a", 0, 0, 0.25]], "relaxed_in": "PBEsol", "starting_structure": "a measured one from the Crystallography Open Database", "before_relaxation": {"space_group": "I4/mcm", "cell": {"a": 6.033, "c": 8.69}, "sites": [["U", "4b", 0, 0.5, 0.25], ["U", "8h", 0.226, 0.726, 0], ["Si", "4a", 0, 0, 0.25]]}}, "values": {"volume_Å3_per_atom": 18.39, "density_g_per_cm3": 16.76, "formation_energy_eV_per_atom": -0.246, "band_gap_eV": 0.0, "magnetic_order": "none"}, "measured": ["Measured at an unlisted temperature: a = 6.033 Å and c = 8.690 Å (Kimmel and Nadiv, Acta Crystallographica B 31, 1351, 1975; COD 2106537). The relaxed volume is 7.0% smaller. In the measured cell, the relaxed fractional coordinates put every atom within 0.06 Å of its measured place."], "notes_on_the_results": {"notes": ["Relaxed U₃Si: space group I4/mcm, 8 atoms in the primitive cell, 18.39 Å³ per atom, 16.76 g/cm³", "Neighbours: U1 has 8 U (4 at 2.79 and 4 at 3.15 Å) and 4 Si at 2.95 Å [cuboctahedron]. U2 has 8 U (2 at 2.79, 4 at 2.98 and 2 at 3.15 Å) and 4 Si at 2.98 Å [cuboctahedron]. Si has 12 U (4 at 2.95 and 8 at 2.98 Å) [cuboctahedron].", "Formation energy: −0.246 eV per atom, from α-U (space group Cmcm) and Si (space group Fd-3m).", "Magnetism: no moments. No lower state came from starting with parallel spins.", "Band gap (PBEsol): none, so it is a metal. The density of states at the Fermi level, averaged over about 0.1 eV, is 2.05 per eV per atom. Spin–orbit coupling, which is left out, splits the 5f bands of uranium, and DFT can miss strong correlation in them, so the real states at the Fermi level may be quite different."]}, "run_times": {"this_calculation": ["VASP, PBEsol single point, 4 runs (8 atoms): from 30 s (3×3×3 k-mesh, spin-polarised, light settings) to 82 s (200 k-points, spin-polarised, light settings) on 16 vCPUs (AMD EPYC), summing to 4.0 min.", "The learned potential PET-OMat, finite-difference Hessian to precondition DFT's relaxation, 2 runs (8 atoms): 10 to 13 s each on 4 vCPUs (AMD EPYC).", "VASP, PBEsol relaxation, 2 runs (8 atoms): 2.8 min (5×5×5 k-mesh, 5 steps) and 3.2 min (7×7×7 k-mesh, 3 steps) on 16 vCPUs (AMD EPYC).", "VASP, PBEsol single point with band energies (8 atoms, 7×7×7 k-mesh, bands at 94 k-points): 2.2 min on 16 vCPUs (AMD EPYC).", "Together these used 3.3 vCPU-hours."]}}